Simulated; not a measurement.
{"formula": "Ti2Fe2Ir2InGa", "space_group": "P-4m2", "property": "magnetic moments under pressure", "method": {"name": "r²SCAN, from cells of slightly less and more volume with the shape and atoms relaxed, at 0 K", "program": "dft", "known_error": "In our tests of r²SCAN on three strongly magnetic metals, the net moment's fall with pressure was within 12% of the measured one in two of them, but three times too small in YFe₂, and in 29 crystals whose d ln m/d ln V was 1 or more, another meta-GGA found no magnetic order in half, and typically differed by a factor of two in the rest."}, "notes": ["The values leave out spin–orbit coupling.", "The remaining notes are on the crystal's structure and ground state.", "r²SCAN puts the magnetic metals Cr, Fe and Co too low in energy beside many of their compounds, so one that has been made can seem unstable, most of all where that element is among its competing phases.", "r²SCAN can give a metal moments that are too large, or that the real one lacks, and can choose the wrong order."], "values": {"log_moment_slope_with_log_volume": 1.06, "hydrostatic_bulk_modulus_GPa": 178}, "structure": {"cell": {"a": 4.373, "c": 6.115}, "sites": [["Ti", "1a", 0, 0, 0], ["Ti", "1c", 0.5, 0.5, 0.5], ["Fe", "2g", 0, 0.5, 0.262], ["Ir", "2g", 0, 0.5, 0.7324], ["In", "1b", 0.5, 0.5, 0], ["Ga", "1d", 0, 0, 0.5]], "relaxed_in": "r²SCAN", "starting_structure": "a calculated one from the Open Quantum Materials Database"}, "ground_state": {"method": "r²SCAN", "program": "dft", "energy_above_hull_meV_per_atom": 97, "magnetic_order": "antiferromagnetic"}, "notes_on_the_results": {"notes": ["With 2% less and more volume (steps of 0.02 in ln V), and the shape and atoms relaxed, in the same magnetic order, the pressure changes by +3.71 and −3.43 GPa, which is a bulk modulus of 178 GPa. Each 1% of volume changes a by 0.36% and c by 0.29%.", "The integral of the spin density's size, which is 0.80 μB per atom, changes by −2.22% when squeezed and by +2.02% when stretched, so d ln m/d ln V is 1.06."]}, "run_times": {"this_property": ["r²SCAN relaxation in a fixed cell, 7 runs (8 atoms, 720 k-points, spin-polarised): from 37 s (1 step) to 77 s (3 steps) on 16 vCPUs (Intel Xeon), summing to 6.6 min."]}}